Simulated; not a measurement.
{"formula": "Ti6As2O", "space_group": "C2/m", "property": "optical response and colour of a metal", "method": {"name": "r²SCAN", "program": "dft", "known_error": "In our tests on 21 metals, its reflectance near 633 nm missed the measured one by 4 percentage points in the median, but by 19 to 28 in copper, TiN and AuAl₂, and in an earlier test by 38 in VN."}, "notes": ["The spectrum is that of independent particles, without local fields or spin–orbit coupling. The free electrons' damping isn't calculated, but taken as 0.1 eV. The transitions between bands are smeared by 0.1 eV, and their lifetimes, which would smooth peaks and dips, are left out.", "A reflectance is a flat surface's at normal incidence, and the colour is that of its mirror reflection in daylight. They and ε are means over polarisations. The film is free-standing and has that mean ε, and the sunlight is AM1.5G. The sphere is far smaller than the wavelength, and a value for a range is a mean over photon energy.", "The lowest plasmon is taken as the first energy at which ε₁ rises through zero with an ε₂ under 2, or under 5 if that zero is sharp. The strongest peak of energy loss can lie far higher. Over 8 eV ε₁ often grazes zero, so the plasmon can be many eV wide, and another zero could have counted. Its energy hasn't been tested against measurement."], "values": {"unscreened_plasma_energy_of_free_electrons_eV": 2.69, "least_unscreened_plasma_energy_over_polarisations_eV": 1.98, "polarisation_of_plasmon_and_onset": "in the direction in which the crystal conducts best", "lowest_plasmon_eV": 18.7, "interband_onset_eV": null, "reflectance_percent": {"450 nm": 50, "550 nm": 56, "633 nm": 57, "650 nm": 57}, "permittivity_at_633_nm": {"ε1": -0.51, "ε2": 24}, "interband_ε2": {"0.5 eV": 64, "0.75 eV": 42, "1 eV": 33, "1.25 eV": 28, "1.5 eV": 25, "2 eV": 23, "3 eV": 13, "5 eV": 8.1}, "plasmonic_quality_−ε1/ε2_at_633_nm": 0.02, "colour_CIELAB": {"L*": 79, "a*": 0, "b*": 5, "C*": 5}, "sunlight_absorbed_by_an_opaque_piece_percent": 44, "daylight_through_a_10_nm_film_percent": 22, "width_of_hyperbolic_range_eV": 0.0, "absorption_of_a_small_sphere_in_water_um2_per_um3": {"400 to 700 nm": 15, "700 to 1350 nm": 4.8}, "mean_interband_ε2_from_800_to_2500_nm": 36}, "structure": {"cell": {"a": 9.959, "b": 3.349, "c": 7.869, "beta": 91.2}, "sites": [["Ti", "4i", 0.0503, 0, 0.7407], ["Ti", "4i", 0.3642, 0, 0.5523], ["Ti", "4i", 0.3685, 0, 0.9584], ["As", "4i", 0.2462, 0, 0.2505], ["O", "2a", 0, 0, 0]], "relaxed_in": "r²SCAN", "starting_structure": "a calculated one, made by putting other elements into a structure from the Materials Project or the Crystallography Open Database and relaxing it with the learned potential PET-OMat"}, "ground_state": {"method": "r²SCAN", "program": "dft", "energy_above_hull_meV_per_atom": 42, "magnetic_order": "none"}, "notes_on_the_results": {"notes": ["The free electrons' plasma energy is 2.69 eV (3.1 perpendicular to the ab plane, 2.9 along b and 2.0 along a). The plasmon is given for light polarised in the direction in which the crystal conducts best. That polarisation's ε₁ first rises through zero at 1.13 eV, but with an ε₂ of 28 that is too damped to count as a plasmon. The lowest zero that is sharp, or has little loss, is the plasmon at 18.70 eV.", "For light polarised in the direction in which the crystal conducts best, the ε₂ of the transitions between bands is already over 1 at 0.3 eV, the lowest energy that is looked at, so no onset is given. A clear window, in which it stays under 1 just above the plasmon, is looked for only where the plasmon lies under 5 eV.", "At 633 nm, by axis, ε is −3.7 + 26i at 30° from a, −1.4 + 26i along b and 3.5 + 21i at 28° from c. Depending on the polarisation, the reflectance runs from 52 to 60%, a contrast of 8 points.", "The absorption of a small sphere of it in water has no strong, clear peak between 0.5 and 5 eV, but rises to 56 μm² per μm³ by 5 eV. The sphere's plasmon needs ε₁ near −3.5 and a small ε₂.", "From 2.51 eV to 5.44 eV, ε₁ is negative for one polarisation and positive for another, and that is the widest of several such stretches. But to count as hyperbolic it has to be larger in size than ε₂ in both, and no such range is 0.05 eV wide. Within that stretch it comes nearest at 5.24 eV, where ε is −0.92 + 8.0i at 29° from c and 1.1 + 8.2i along b."]}, "run_times": {"this_property": ["r²SCAN single point with independent-particle optics (9 atoms, 432 k-points, 216-point k-mesh for the optics, 126 bands, k·p interpolation between the k-points): 82 s on 4 vCPUs (AMD EPYC)."]}}